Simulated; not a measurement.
{"fragment": "CHOH", "formula": "CH2O", "covered_by": "hfac*, 3 in the cell, or 1.6 a nm²", "abbreviations": {"hfac": "hexafluoroacetylacetonate, C5HO2F6"}, "face": "Ir(211)", "about": "Part of a network of reactions for the thermal atomic layer deposition of Ir on itself. The slab was cut from the crystal at rev-vdW-DF2's lattice (a = 3.859 Å), and is 8.5 Å thick, with its lowest 50% of atoms held. It has (111) terraces three atoms wide, between (100) steps. In rev-vdW-DF2's tests of this slab with Cl, CO and an adatom, a finer k-mesh than the energies' moved an energy of adsorption by up to 0.008 eV (0.4%), a wider cell (where the site was the same) by 0.009 eV (0.5%), and more held layers by 0.02 eV (1.2%), where the percentages are of those energies' mean size.", "method": "Plane-wave PAW DFT in our DFT code. rev-vdW-DF2 made the structures and vibrations, from starts that learned potentials proposed, and r²SCAN+rVV10, optB88-vdW and RPBE are single points on those structures. optB88-vdW is close kin to rev-vdW-DF2, so their agreement shows little. RPBE has no dispersion, so it binds large fragments too weakly, to the slab and to each other. A star marks what is adsorbed. Energies are electronic, with no zero-point energy unless they say so. PET-MAD ran with D3 dispersion. The slab is Ir120, with its lowest 60 atoms held, in a cell of 1.82 nm² by 27.5 Å, with a dipole correction. Its k-mesh is 2×2 shifted for structures and 2×2 shifted for energies, which are extrapolated from a Gaussian smearing of 0.2 eV. Each energy had a search for lower electronic states. rev-vdW-DF2's also tested for a magnet, and the other methods have spin only where it found one. In a bond or a structure the slab's atoms are marked (s) and the layer's (l), and z is from the slab's highest atom under the layer alone. Atoms count as bonded within 1.22 times the sum of their covalent radii plus 0.1 Å, and hollows of different stacking aren't told apart. Wavenumbers are with the slab held still, so by the reduced mass the stretch of a bond to one of its atoms is too low, by up to about half where that atom is much the lighter. The layer is held still too, so the stretch of a heavy atom's bond to one of its light atoms can be several times too low. The layer's copies are spectators, and whatever the equation names is added to them. Every structure has that same count, which stay whole on the slab but are arranged anew, and its energy is taken against the layer alone, as its own search arranged it, which needn't be the lowest way. What is added can squeeze the spectators into the rest of a small cell, which can cost more than on a wide face at this coverage. Only a metal atom that is added, bare or in a complex, may bond to spectators, and not if one of its ligands is their like. Any other bond to one counts as another species, and so as another step. Whether such a layer would form, or last at a process's temperature, isn't tested here.", "the_layer_alone_in_rev-vdW-DF2": {"copies_by_their_bonds": {"C to 1 Ir (×2); O to 1 Ir (×2)": 2, "C to 1 Ir (×2); O to 1 Ir": 1}}, "known_errors": ["Against 9 binding energies of H, O and small molecules on Ru, Rh and Ir, derived from measurements, the mean absolute error was 0.33 eV (29% of the mean size) in rev-vdW-DF2, 0.49 (43%) in r²SCAN+rVV10, 0.33 (29%) in optB88-vdW and 0.29 (25%) in RPBE. In rev-vdW-DF2, all of them were too strong. RPBE's error is mostly that of NH₃ and two alkanes, which it binds too weakly or not at all. In rev-vdW-DF2, 7 differences between them of over 0.2 eV (0.61 on average) were 25% off, and 100% had the right sign. So rev-vdW-DF2 missed our pass mark (0.2 eV and 25%, with differences under 50% off and 85% right in sign). Trends between faces are barely tested. No measured case had a halogen, a precursor or a large ligand, or was on Mo or a compound.", "That check is of clean faces. Among spectators only two values were checked, water's binding among O on Ru and CO's barrier to burning among O on Rh (with 0.44 of a layer, against the measured 0.5), and the mean absolute error was 0.18 eV (20% of the mean size) in rev-vdW-DF2, 0.33 (37%) in r²SCAN+rVV10, 0.18 (21%) in optB88-vdW and 0.27 (30%) in RPBE. These are too few for a pass.", "A lower arrangement may exist. A fragment that is no step's reactant has seldom had such a start.", "Of 161 random states and tops on covered faces, a search twice as long from another seed found one lower by over 0.1 eV for 29 (18%), by 1.12 eV at most, and only a higher one for 25. It found one for 1 of the 2 that had none.", "In 14 random cases with no spin in the narrower cells, VASP's r²SCAN+rVV10 gave the saddles' heights over their two ends within 0.008 eV of this program's on average (1.0% of their mean size), and 0.04 eV at worst."], "search": "The learned potential PET-MAD relaxed 66 starts, and then 32 changes to the lowest. Some were set aside, as it bonded to a spectator (6 starts); it broke up (1 start); a spectator broke up (1 start). Another learned potential relaxed the lowest again. DFT relaxed 4 of the proposed structures.", "reaction": "CH4(g) + H2O(g) → CHOH* + 2 H2(g)", "its_energy_eV": {"covered": {"rev-vdW-DF2": 0.39, "r²SCAN+rVV10": 0.4, "optB88-vdW": 0.38, "RPBE": 1.07, "range": "0.69 eV, 123% of their mean size (0.02 eV without RPBE)", "signs": "agree"}, "clean": {"rev-vdW-DF2": 0.45, "r²SCAN+rVV10": 0.47, "optB88-vdW": 0.47, "RPBE": 1.1}}, "rise_from_the_clean_face_eV": {"rev-vdW-DF2": -0.07, "r²SCAN+rVV10": -0.06, "optB88-vdW": -0.09, "RPBE": -0.02, "range": "0.07 eV, of values near zero (0.03 eV without RPBE)", "signs": "too near zero to tell"}, "in_rev-vdW-DF2": {"bonded": "C to 2 Ir", "bonded_on_the_clean_face": "C to 2 Ir", "bonds_to_the_slab_Å": {"C1–Ir(s)": [2.09, 2.09]}, "own_bonds_Å": {"C1–H2": 1.1, "C1–O3": 1.35, "O3–H4": 0.98}, "bader_charge_e": -0.02, "bader_charges_e": {"C1": 0.34, "H2": 0.09, "O3": -1.03, "H4": 0.59}, "work_function_eV": {"the_layer_alone": 5.92, "with_it": 5.88}, "wavenumbers_cm-1": "69 152 263 280 498 537 849 1108 1171 1334 2976 3508", "to_the_nearest_spectators_Å": ["H4–F(l) 2.31", "H2–F(l) 4.00", "C1–O(l) 4.43"], "structure_Å": "C1 0.00 0.00 1.46; H2 1.05 0.21 1.72; O3 -0.72 -0.18 2.59; H4 -1.67 -0.34 2.38; Ir(s) -0.82 1.18 -0.07; Ir(s) -0.29 -1.41 -0.07; F(l) -3.21 1.26 3.00; F(l) 3.10 2.96 3.78; O(l) -1.51 4.13 2.00"}, "notes": ["Some of the clean face's values are from a cell of another width."], "run_times": ["a search for a fragment's layers with the learned potential PET-MAD (218 atoms): 7,757 s on 16 vCPUs (AMD EPYC).", "anneals by molecular dynamics, and relaxations with a learned potential, and not DFT (162 atoms): 133 s on one shared H100.", "relaxations with a learned potential, and not DFT, 2 runs (162 to 166 atoms): 2 s each on one shared H100.", "rev-vdW-DF2 relaxation of a slab in our DFT code, 8 runs (162 to 166 atoms): 438 to 843 s each on 16 vCPUs (AMD EPYC, Intel Xeon).", "rev-vdW-DF2 single point on a slab in our DFT code, with a search for lower electronic states, 5 runs (162 to 166 atoms): 148 to 1,115 s each on 16 vCPUs (AMD EPYC, Intel Xeon).", "a search for a fragment's poses with the learned potential PET-MAD (124 atoms): 261 s on 16 vCPUs (AMD EPYC).", "a search for a fragment's poses among spectators with the learned potential PET-MAD (166 atoms): 936 s on 16 vCPUs (Intel Xeon).", "r²SCAN+rVV10 single point on a slab in our DFT code, with a search for lower electronic states, 2 runs (162 to 166 atoms): 319 to 729 s each on 16 vCPUs (AMD EPYC, Intel Xeon).", "optB88-vdW single point on a slab in our DFT code, with a search for lower electronic states, 2 runs (162 to 166 atoms): 113 to 127 s each on 16 vCPUs (AMD EPYC).", "RPBE single point on a slab in our DFT code, with a search for lower electronic states, 2 runs (162 to 166 atoms): 112 to 130 s each on 16 vCPUs (AMD EPYC).", "rev-vdW-DF2 force constants of an adsorbate by finite differences in our DFT code (166 atoms): 1,265 s on 16 vCPUs (AMD EPYC)."]}